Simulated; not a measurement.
{"formula": "TaW7", "space_group": "P4/mmm", "property": "electron–phonon coupling and superconductivity", "method": {"name": "Harmonic phonons and their coupling to the electrons by linear response in r²SCAN, without spin–orbit coupling, and then the isotropic Eliashberg equations, with an assumed μ* of 0.13, the conventional value (arXiv:cond-mat/9604124), which we take at the phonons' root mean square energy", "program": "dft", "known_error": "In our tests on 39 superconductors it gave 0.3 to 5.5 times the measured transition temperature, and typically 1.3 times, on 20 its λ was typically 1.5 times the value inferred from experiment, and a few metals that hardly superconduct, or don't, got transitions of up to 12 K."}, "notes": ["The mesh of phonons stands for a supercell 11 Å wide. The electrons' smearing of 0.4 eV, with which the phonons were calculated, can hide a weak charge-density wave. For the sums over the Fermi surface, the phonons and their coupling were interpolated onto a much denser mesh.", "Spin–orbit coupling is left out, which may matter with Ta and W.", "A transition temperature of zero means that none was found down to 0.1 K."], "caution": "Some of these results are doubtful; see the notes after them.", "values": {"electron_phonon_coupling_lambda": 0.18, "lambda_by_the_element_that_moves": {"Ta": 0.02, "W": 0.16}, "three_lowest_branches_share_of_lambda_percent": 14, "most_strongly_coupled_share_of_the_zone_that_gives_half_of_lambda_percent": 35, "superconducting_temperature_K": 0.0, "superconducting_temperature_at_other_mu_star_K": {"0.10": 0, "0.16": 0}, "superconducting_temperature_anisotropic_K": 0.0, "sommerfeld_coefficient_with_phonon_enhancement_mJ_per_K2_per_mol_of_formula_units": 6.8, "states_of_both_spins_at_fermi_level_per_eV_per_atom": 0.31, "plasma_energy_eV": 6.3, "root_mean_square_fermi_speed_1e6_m_per_s": 0.89, "coupling_weighted_logarithmic_mean_phonon_energy_meV": 19, "coupling_weighted_root_mean_square_phonon_energy_meV": 20, "lambda_times_mean_square_phonon_energy_meV2": 74, "phonon_energy_below_which_half_of_lambda_lies_meV": 20, "highest_phonon_energy_meV": 28}, "structure": {"cell": {"a": 4.498, "c": 6.374}, "sites": [["Ta", "1a", 0, 0, 0], ["W", "1b", 0, 0, 0.5], ["W", "1c", 0.5, 0.5, 0], ["W", "1d", 0.5, 0.5, 0.5], ["W", "4i", 0, 0.5, 0.2524]], "relaxed_in": "r²SCAN", "starting_structure": "a calculated one from the Open Quantum Materials Database"}, "ground_state": {"method": "r²SCAN", "program": "dft", "energy_above_hull_meV_per_atom": 2, "magnetic_order": "none"}, "notes_on_the_results": {"notes": ["With an eighth of the points on the mesh for the Fermi surface, λ comes out 4% higher. The full mesh's density of states is within 3% of the converged one. The phonons' own mesh wasn't refined. At q = (0, 0, 0.5), q = (0.5, 0, 0.5) and q = (0.5, 0.5, 0.5) in the reciprocal axes of the cell that is given, where a distortion would double the primitive cell, the phonons are merely interpolated, so an instability there could be missed."]}, "run_times": {"this_property": ["r²SCAN single point, 2 runs (8 atoms): 7 s (64 k-points) and 13 s (640 k-points) on 4 vCPUs.", "r²SCAN relaxation (8 atoms, 294 k-points, 4 steps): 10 s on 4 vCPUs (AMD EPYC 9R45).", "r²SCAN DFPT electron–phonon coupling with its ground state, Boltzmann resistivity and Eliashberg equations (8 atoms, 216 k-points, 8-point q-mesh, 4,096-point fine k- and q-mesh): 12 min on 60 vCPUs (AMD EPYC).", "Together these used 12 vCPU-hours."]}}